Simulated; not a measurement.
{"formula": "AuIn5", "space_group": "C2/m", "property": "electric field gradients and quadrupole couplings", "method": {"name": "r²SCAN", "program": "dft", "known_error": "These runs use's own PAW data, which differ from the ground state's."}, "notes": ["The gradients are for atoms at rest. Vzz is the tensor's principal value of largest size. A coupling is the size of eQVzz/h, for the isotope's tabulated quadrupole moment Q (Stone, IAEA, INDC(NDS)-0833, 2021). A site's number counts its element's sites in the structure's order.", "Spin–orbit coupling is left out, which can move the gradients at and beside Au and In. In our tests it moved some heavy elements' by next to nothing, and Bi's in Bi₂Se₃ by over half."], "caution": "Some of these results are doubtful; see the notes after them.", "values": {"sites": {"Au": {"Vzz_1e21_V_per_m2": -6.51, "asymmetry": 0.33, "Vzz_axis": "at 34° to its shortest bond (to In)", "isotope": "197Au", "quadrupole_coupling_size_MHz": 86.0, "highest_NQR_line_MHz": 43.8}, "In1": {"Vzz_1e21_V_per_m2": -9.2, "asymmetry": 0.35, "isotope": "115In", "quadrupole_coupling_size_MHz": 172, "highest_NQR_line_MHz": 28.3}, "In2": {"Vzz_1e21_V_per_m2": -6.7, "asymmetry": 0.75, "isotope": "115In", "quadrupole_coupling_size_MHz": 125, "highest_NQR_line_MHz": 19.9}, "In3": {"Vzz_1e21_V_per_m2": 2.42, "asymmetry": 0.82, "isotope": "115In", "quadrupole_coupling_size_MHz": 45.3, "highest_NQR_line_MHz": 7.12}}}, "structure": {"cell": {"a": 13.646, "b": 3.239, "c": 9.5, "beta": 134.11}, "sites": [["Au", "2a", 0, 0, 0], ["In", "2c", 0, 0, 0.5], ["In", "4i", 0.2823, 0, 0.6697], ["In", "4i", 0.3881, 0, 0.1224]], "relaxed_in": "r²SCAN", "starting_structure": "a calculated one from the Alexandria database"}, "ground_state": {"method": "r²SCAN", "program": "dft", "energy_above_hull_meV_per_atom": null, "magnetic_order": "none"}, "notes_on_the_results": {"notes": ["At Au, a coarser mesh of k-points changes the gradient by 7%.", "By Löwdin's projections in the DFT code, Au's d orbitals hold 9.64 electrons, and dxy + dx²−y² − (dxz + dyz)/2 − dz² is +0.02, with z along the axis of Vzz. These counts move charge from anions to cations, so they compare only between sites with like neighbours, and to about 0.03 electron. A positive imbalance makes Vzz more positive, but uneven p orbitals, which aren't counted, often outweigh it.", "The gradient at Au is less sure than the known error says. Those of linear gold(I) were 11 to 38% too small, and those of square-planar gold(III) up to 1.9 mm/s off, most of all where the measured one is near zero.", "At In1, In2 and In3, a coarser mesh of k-points may change the gradient by up to a quarter, or by 0.04 × 10²¹ V/m² where it is small.", "Where the asymmetry is near 1, Vzz's sign and axis say little.", "The remaining notes are on the crystal's structure and ground state.", "The crystal's relaxation moved far from the starting structure.", "We don't give the energy above the hull, which is in doubt."]}, "run_times": {"this_property": ["r²SCAN single point with electric field gradients (6 atoms, 2,592 k-points): 73 s on 4 vCPUs (Intel Xeon).", "r²SCAN single point with electric field gradients on a coarser k-mesh as a check (6 atoms, 1,344 k-points): 36 s on 4 vCPUs (Intel Xeon).", "r²SCAN single point (6 atoms, 600 k-points): 29 s on 4 vCPUs (AMD EPYC).", "Together these used 9.2 vCPU-minutes."]}}